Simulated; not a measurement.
{"formula": "PuS2O9", "space_group": "P-1", "property": "magnetic ground state among collinear orders", "method": {"name": "r²SCAN", "program": "dft", "known_error": "On compounds of Ce, Yb and the actinides in our tests, it told rightly whether a magnet has a net moment or is an antiferromagnet in 29 of 41, and gave moments to 30 of 43 that have no magnetic order."}, "notes": ["The moments are spins alone, and a site's is that within a sphere whose radius is about 0.4 of its atom's shortest bond.", "A label such as O1 counts that element's sites, in the structure's order.", "The values with spin–orbit coupling rest on a further run, with no atom moved and the spins started along c. All the others leave it out. A small change in an actinide's spin doesn't show that the coupling matters little.", "A partly filled 5f shell has several states in r²SCAN, and a calculation can end in one that is up to 0.1 eV per atom above the lowest, with another gap and another ranking of the magnetic orders.", "The moments on plutonium are the spins alone, without the orbital moment, which opposes the spin and is usually as large or larger. The real moments on plutonium, and their order, may be quite different, or they may vanish.", "r²SCAN puts the filled 5f levels of plutonium too high and the empty ones too low, so the real gap may be much wider than r²SCAN's, as it was by 1.5 to 2 eV in our tests of three dioxides."], "caution": "Some of these results are doubtful; see the notes after them.", "structure": {"cell": {"a": 6.513, "b": 6.852, "c": 7.986, "alpha": 87.35, "beta": 78.83, "gamma": 75.33}, "sites": [["Pu", "2i", 0.2031, 0.1998, 0.2533], ["S", "2i", 0.0193, 0.7485, 0.1497], ["S", "2i", 0.3952, 0.2585, 0.6454], ["O", "2i", 0.032, 0.7944, 0.6027], ["O", "2i", 0.0169, 0.2899, 0.0176], ["O", "2i", 0.0967, 0.5656, 0.2417], ["O", "2i", 0.1466, 0.8941, 0.1451], ["O", "2i", 0.2091, 0.1362, 0.7395], ["O", "2i", 0.333, 0.3214, 0.4818], ["O", "2i", 0.386, 0.4169, 0.7572], ["O", "2i", 0.4129, 0.9087, 0.3757], ["O", "2i", 0.4383, 0.1936, 0.1099]], "relaxed_in": "r²SCAN", "starting_structure": "a guess, made by putting other elements into another crystal's structure, and relaxing or resizing it with learned potentials"}, "values": {"magnetic_order": "antiferromagnetic", "kind_of_order_is_decided_in_this_method": false, "net_moment_μB_per_formula_unit": 0.0, "site_moments_μB": {"Pu": [1.61, -1.61], "O1": [0.11, -0.11], "O9": [0.11, -0.11]}, "with_spin_orbit": {"sizes_of_spin_moments_μB": {"Pu": 1.47}}, "without_it_on_the_same_k_points": {"sizes_of_spin_moments_μB": {"Pu": 1.61}}, "list_of_orders": [{"order": "the ground state's order (spins opposed in all of the Pu–Pu pairs at 5.33 Å, all at 5.35 Å, all at 5.60 Å and all at 6.12 Å)", "energy_meV_per_magnetic_atom": -0.2}, {"order": "spins opposed in all of the Pu–Pu pairs at 5.33 Å, all at 5.35 Å, none at 5.60 Å and half at 6.12 Å", "energy_meV_per_magnetic_atom": -0.2}, {"order": "spins opposed in all of the Pu–Pu pairs at 5.33 Å, none at 5.35 Å, none at 5.60 Å and half at 6.12 Å", "energy_meV_per_magnetic_atom": -0.2}, {"order": "spins opposed in none of the Pu–Pu pairs at 5.33 Å, none at 5.35 Å, none at 5.60 Å and all at 6.12 Å", "energy_meV_per_magnetic_atom": -0.2}, {"order": "parallel spins", "energy_meV_per_magnetic_atom": 0}]}, "ground_state": {"method": "r²SCAN", "program": "dft", "energy_above_hull_meV_per_atom": 0}, "notes_on_the_results": {"notes": ["By their coarse meshes of k-points, the list's energies can be several meV off.", "The lowest orders that were compared lie within 1 meV per magnetic atom of each other, so in this method the crystal would order only below about 10 K, if at all, unless other pairs of spins couple more strongly.", "The magnetic order is undecided, since the lowest states are too close to rank with confidence. One of them has a net moment of 2.0 μB per formula unit, and the values are for another. Spins are opposed in all of the Pu–Pu pairs at 5.33 Å and in all at 5.35 Å. The spins form alternating (001) layers, 4.0 Å apart.", "This is the lowest state found from 17 collinear starts. The list's distances and energies, per Pu, are from rougher runs with fewer k-points, on the structure relaxed from parallel spins. With the full k-points, and relaxed only where that promised a gain, this state lies 0.2 meV per Pu below parallel spins. Relaxing this order promised next to no gain, so its structure is the one to which the parallel start relaxed. The list leaves out further states, from −0.2 up."]}}